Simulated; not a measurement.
{"formula": "MgMn2(BO3)2", "space_group": "R-3", "property": "magnetic ground state among collinear orders", "method": {"name": "r²SCAN+U (U = 1.7 eV on Mn)", "program": "dft", "known_error": "On oxides and halides with a U in our tests, it told rightly whether a magnet has a net moment or is an antiferromagnet in 158 of 184, missed measured ordered moments by 0.3 μB on average, and gave an order to 10 of 11 that really have none. Its competing phases and elements may have used any of our builds. Put on one zero, their energies agreed within 0.13 meV per atom in nine of ten, but about one magnetic run in fifty ended in another state."}, "notes": ["The moments are spins alone, and a site's is that within a sphere whose radius is about 0.4 of its atom's shortest bond.", "In our tests on oxides of divalent Mn or Ni, the gap in r²SCAN with a U was mostly too narrow, by up to 1.8 eV."], "caution": "Some of these results are doubtful; see the notes after them.", "structure": {"cell": {"a": 4.861, "c": 15.802}, "sites": [["Mg", "3a", 0, 0, 0], ["Mn", "6c", 0, 0, 0.1933], ["B", "6c", 0, 0, 0.4146], ["O", "18f", 0.0303, 0.4054, 0.2499]], "relaxed_in": "r²SCAN+U (U = 1.7 eV on Mn)", "starting_structure": "a calculated one from the Alexandria database"}, "values": {"magnetic_order": "antiferromagnetic", "kind_of_order_is_decided_in_this_method": true, "net_moment_μB_per_formula_unit": 0.0, "site_moments_μB": {"Mn": [4.16, -4.16]}, "list_of_orders": [{"order": "spins opposed in all of the Mn–Mn pairs at 2.98 Å and none at 5.14 Å", "energy_meV_per_magnetic_atom": -62}, {"order": "the ground state's order (spins opposed in all of the Mn–Mn pairs at 2.98 Å and all at 5.14 Å)", "energy_meV_per_magnetic_atom": -62}, {"order": "spins opposed in 2/3 of the Mn–Mn pairs at 2.98 Å and 2/3 at 5.14 Å", "energy_meV_per_magnetic_atom": -41}, {"order": "spins opposed in 2/3 of the Mn–Mn pairs at 2.98 Å and 1/3 at 5.14 Å", "energy_meV_per_magnetic_atom": -41}, {"order": "parallel spins", "energy_meV_per_magnetic_atom": 0}]}, "ground_state": {"method": "r²SCAN+U", "program": "dft", "energy_above_hull_meV_per_atom": 8}, "notes_on_the_results": {"notes": ["By their coarse meshes of k-points, the list's energies can be several meV off.", "The crystal's relaxation moved far from the starting structure.", "The crystal's relaxation began in space group P-1 with 11 atoms in the primitive cell, and ended within 0.03 Å of the higher symmetry of space group R-3.", "Spins are opposed in all of the Mn–Mn pairs at 2.93 Å. The spins form alternating (101) layers, 1.6 to 2.5 Å apart.", "This is the lowest state found from 13 collinear starts. The list's distances and energies, per Mn, are from rougher runs with fewer k-points, on the structure relaxed from parallel spins. With the two compared states relaxed and with the full k-points, this state lies 68 meV per Mn below parallel spins. The list leaves out further states, from −25 up."]}}